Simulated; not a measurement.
{"formula": "LaMg3Sn2", "space_group": "C2/m", "property": "electric field gradients and quadrupole couplings", "method": {"name": "r²SCAN", "program": "dft", "known_error": "In our tests on 74 crystals, 83 quadrupole couplings of various elements lay typically 10% from the measured ones, and within 25% four times in five, though small ones can be far off."}, "notes": ["The gradients are for atoms at rest. Vzz is the tensor's principal value of largest size. A coupling is the size of eQVzz/h, for the isotope's tabulated quadrupole moment Q (Stone, IAEA, INDC(NDS)-0833, 2021). A site's number counts its element's sites in the structure's order.", "Spin–orbit coupling is left out, which can move the gradients at and beside Sn. In our tests it moved some heavy elements' by next to nothing, and Bi's in Bi₂Se₃ by over half."], "values": {"sites": {"La": {"Vzz_1e21_V_per_m2": 4.23, "asymmetry": 0.04, "Vzz_axis": "towards a neighbouring Sn", "isotope": "139La", "quadrupole_coupling_size_MHz": 21.1, "highest_NQR_line_MHz": 4.52}, "Mg1": {"Vzz_1e21_V_per_m2": 0.76, "asymmetry": 0.03, "isotope": "25Mg", "quadrupole_coupling_size_MHz": 3.67, "highest_NQR_line_MHz": 1.1}, "Mg2": {"Vzz_1e21_V_per_m2": -0.41, "asymmetry": 0.73, "isotope": "25Mg", "quadrupole_coupling_size_MHz": 1.98, "highest_NQR_line_MHz": 0.549}, "Mg3": {"Vzz_1e21_V_per_m2": -0.49, "asymmetry": 0.72, "isotope": "25Mg", "quadrupole_coupling_size_MHz": 2.35, "highest_NQR_line_MHz": 0.651}, "Sn1": {"Vzz_1e21_V_per_m2": 5.9, "asymmetry": 0.01}, "Sn2": {"Vzz_1e21_V_per_m2": 14.9, "asymmetry": 0.23}}}, "structure": {"cell": {"a": 17.602, "b": 4.615, "c": 8.693, "beta": 117.59}, "sites": [["La", "4i", 0.1406, 0, 0.0572], ["Mg", "4i", 0.0519, 0, 0.3934], ["Mg", "4i", 0.3087, 0, 0.5353], ["Mg", "4i", 0.4036, 0, 0.3189], ["Sn", "4i", 0.2102, 0, 0.7334], ["Sn", "4i", 0.4804, 0, 0.8212]], "relaxed_in": "r²SCAN", "starting_structure": "a calculated one from the Alexandria database"}, "ground_state": {"method": "r²SCAN", "program": "dft", "energy_above_hull_meV_per_atom": 83, "magnetic_order": "none"}, "notes_on_the_results": {"notes": ["At Mg1, Mg2, Mg3, Sn1 and Sn2, a coarser mesh of k-points may change the gradient by up to a quarter, or by 0.04 × 10²¹ V/m² where it is small."]}, "run_times": {"this_property": ["r²SCAN single point with electric field gradients, 2 runs (12 atoms): 17 s (288 k-points) and 30 s (648 k-points) on 16 vCPUs (AMD EPYC)."]}}